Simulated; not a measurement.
{"formula": "C10H10CuN2O4", "space_group": "P-1", "property": "altermagnetism and spin splitting", "method": {"name": "r²SCAN+rVV10", "program": "dft", "known_error": "Its classing of a given order agreed with a second analysis for all 137 antiferromagnets in our tests, so it is as sure as the calculated order and structure."}, "notes": ["The remaining notes are on the crystal's structure and ground state.", "r²SCAN binds monovalent Cu in oxides too weakly against divalent Cu and the metal, by about 0.1 eV for each Cu atom in our test against measurement. So it makes Cu₂O unstable against CuO and Cu, though the real one is stable.", "Without a U, the gap in r²SCAN+rVV10 of a compound with moments on an open d shell can be several times too narrow.", "r²SCAN+rVV10 can choose the wrong magnetic order, or give one to a crystal that really has none."], "values": {"is_altermagnet": false, "largest_spin_moment_within_a_sphere_μB": 0.66}, "structure": {"cell": {"a": 7.53, "b": 8.124, "c": 9.606, "alpha": 98.5, "beta": 111.82, "gamma": 92.07}, "sites": [["N", "2i", 0.1221, 0.1378, 0.2233], ["N", "2i", 0.2711, 0.4966, 0.8495], ["H", "2i", 0.0979, 0.7065, 0.0969], ["H", "2i", 0.1097, 0.4735, 0.3558], ["H", "2i", 0.163, 0.8667, 0.9128], ["H", "2i", 0.2653, 0.5062, 0.5484], ["H", "2i", 0.3437, 0.576, 0.4094], ["H", "2i", 0.4123, 0.1556, 0.3508], ["H", "2i", 0.3669, 0.8522, 0.2484], ["H", "2i", 0.4401, 0.8204, 0.0888], ["H", "2i", 0.4612, 0.6656, 0.2053], ["H", "2i", 0.5051, 0.3157, 0.1798], ["Cu", "2i", 0.0363, 0.0404, 0.3909], ["C", "2i", 0.018, 0.8236, 0.8978], ["C", "2i", 0.0172, 0.266, 1.0019], ["C", "2i", 0.142, 0.7243, 0.4649], ["C", "2i", 0.2078, 0.3173, 0.0296], ["C", "2i", 0.2234, 0.5601, 0.4449], ["C", "2i", 0.2457, 0.4141, 0.9298], ["C", "2i", 0.3047, 0.1874, 0.2492], ["C", "2i", 0.3303, 0.1258, 0.6904], ["C", "2i", 0.3559, 0.2768, 0.1554], ["C", "2i", 0.4709, 0.7997, 0.2045], ["O", "2i", 0.0822, 0.754, 0.5716], ["O", "2i", 0.1366, 0.8207, 0.3712], ["O", "2i", 0.2232, 0.0616, 0.7472], ["O", "2i", 0.2854, 0.1336, 0.5514]], "relaxed_in": "r²SCAN+rVV10", "starting_structure": "a measured one from the Crystallography Open Database"}, "ground_state": {"method": "r²SCAN+rVV10", "program": "dft", "energy_above_hull_meV_per_atom": 233, "magnetic_order": "antiferromagnetic"}, "notes_on_the_results": {"notes": ["In the calculated order, spins are opposed in all of the Cu–Cu pairs at 2.52 Å. The real crystal's pattern can be another.", "It isn't an altermagnet, since an inversion takes one spin's atoms to the other's, which makes the two spins' bands the same at every k-point. None of the orders that were searched is one.", "The remaining notes are on the crystal's structure and ground state.", "Its volume ends 8% smaller than in the measured structure from which it began. The calculation leaves out thermal and zero-point expansion."]}}